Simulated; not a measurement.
{"fragment": "Mo(NH3)Cl4", "formula": "MoH3NCl4", "face": "β-Mo₂N(001)", "about": "Part of a network of reactions for the thermal atomic layer deposition of Mo2N on itself. The slab was cut from the crystal at rev-vdW-DF2's lattice (a = 4.244, c = 7.987 Å), and is 10.3 Å thick, with its lowest 67% of atoms held and Mo and N outermost. In rev-vdW-DF2 it had the lowest surface energy of 12 endings with the film's own formula, of 8 low-index faces that aren't polar, each in its smallest cell. In rev-vdW-DF2's tests of this slab with Cl, CO and an adatom, a finer k-mesh than the energies' moved an energy of adsorption by up to 0.03 eV (1.3%), a wider cell (where the site was the same) by 0.01 eV (0.4%), and more held layers by 0.01 eV (0.6%), where the percentages are of those energies' mean size. In rev-vdW-DF2 3.5% of the bulk crystal's phonon modes are imaginary, down to 125i cm⁻¹, so it may distort, though this slab didn't. By that functional's static energies this ending would take up more N wherever the film is stable, so a lone fragment here binds to a face that would probably be partly covered. Vibrations are taken on a rigid slab, so by the reduced mass the stretch of a bond to one of its N, other than H's, can be a quarter or more too low. The film is taken to be this form of the crystal, though it may grow in another, or be amorphous.", "method": "Plane-wave PAW DFT. rev-vdW-DF2 made the structures and vibrations, from starts that learned potentials proposed, and r²SCAN+rVV10, optB88-vdW and RPBE are single points on those structures. optB88-vdW is close kin to rev-vdW-DF2, so their agreement shows little, and RPBE has no dispersion, so it binds large fragments too weakly. A star marks what is adsorbed. Each fragment is alone in its cell on a clean face, where a film that grows is crowded and rough. Energies are electronic, with no zero-point energy unless they say so. The slab is Mo72N36, with its lowest 72 atoms held, in a cell of 1.08 nm² by 27.5 Å, with a dipole correction. Its k-mesh is 2×2 shifted for structures and 3×3 shifted for energies, which are extrapolated from a Gaussian smearing of 0.2 eV. Each energy had a search for lower electronic states. rev-vdW-DF2's also tested for a magnet, and the other methods have spin only where it found one. Free molecules and solids were relaxed in rev-vdW-DF2 too, in cells and meshes of their own, and each method has one cutoff for them and the slab. Atoms count as bonded within 1.22 times the sum of their covalent radii plus 0.1 Å, and hollows of different stacking aren't told apart. Wavenumbers are with the slab held still, so by the reduced mass the stretch of a bond to one of its atoms is too low, by up to about half where that atom is much the lighter.", "search": "The learned potential PET-MAD relaxed 112 starts, which were made by docking it at random sites. It then tried 96 changes to the lowest. Another learned potential relaxed 144 more starts. DFT relaxed 2 of the proposed structures.", "known_errors": ["Against 9 binding energies of H, O and small molecules on Ru, Rh and Ir, derived from measurements, the mean absolute error was 0.33 eV (29% of the mean size) in rev-vdW-DF2, 0.49 (43%) in r²SCAN+rVV10, 0.33 (29%) in optB88-vdW and 0.29 (25%) in RPBE. In rev-vdW-DF2, all of them were too strong. RPBE's error is mostly that of NH₃ and two alkanes, which it binds too weakly or not at all. In rev-vdW-DF2, 7 differences between them of over 0.2 eV (0.61 on average) were 25% off, and 100% had the right sign. So rev-vdW-DF2 missed our pass mark (0.2 eV and 25%, with differences under 50% off and 85% right in sign). Trends between faces are barely tested. No measured case had a halogen, a precursor or a large ligand, or was on Mo or a compound.", "In all 26 whole reactions that were checked against tabulated enthalpies (of metal halides, carbonyls and RuO₄), all four methods put the way from the gaseous precursor to the film too far uphill, by a mean 1.6 to 1.9 eV a molecule (47% to 57% of the mean size). Their spread doesn't show this error, and how it's shared among the steps is unknown.", "A random 75 early fragments were searched again, about three times as hard and from another seed. In rev-vdW-DF2 that found a state over 0.1 eV lower (3% of a mean formation energy) in 6 of them, by at most 0.8 eV. The larger ones among them had had about 50 to 65 starts on PET-MAD, where later ones have 112."], "first_starts_that_became_something_else_on_PET-MAD": {"Mo(NH3)Cl3* + Cl*": 5, "Mo(NH3)Cl2* + 2 Cl*": 2}, "formation_energy_eV": {"reaction": "Mo(solid) + 4 HCl(g) + NH3(g) → Mo(NH3)Cl4* + 2 H2(g)", "rev-vdW-DF2": -7.5, "r²SCAN+rVV10": -8.43, "optB88-vdW": -7.81, "RPBE": -5.17, "range": "3.26 eV, 45% of their mean size (0.93 eV without RPBE)", "signs": "agree"}, "in_rev-vdW-DF2": {"bonded": "Mo to 4 Mo; Cl to 1 Mo (×4)", "bonds_to_the_slab_Å": {"Mo1–Mo(s)": [2.89, 2.9, 2.95, 2.96], "Cl2–Mo(s)": [2.47], "Cl3–Mo(s)": [2.47], "Cl4–Mo(s)": [2.47], "Cl5–Mo(s)": [2.47]}, "own_bonds_Å": {"Mo1–Cl2": 2.46, "Mo1–Cl3": 2.44, "Mo1–Cl4": 2.44, "Mo1–Cl5": 2.46, "Mo1–N6": 2.27, "N6–H7": 1.02, "N6–H8": 1.02, "N6–H9": 1.02}, "bader_charge_e": -1.11, "bader_charges_e": {"Mo1": 1.08, "Cl2": -0.59, "Cl3": -0.58, "Cl4": -0.58, "Cl5": -0.59, "N6": -1.02, "H7": 0.39, "H8": 0.39, "H9": 0.39}, "work_function_eV": {"clean": 4.15, "with_it": 3.32}, "d_band_centre_of_the_bonded_atoms_when_clean_eV": -0.3, "moment_of_the_cell_μB": 0.79, "largest_move_of_a_slab_atom_Å": 0.11, "wavenumbers_cm-1": "49 66 69 85 137 139 145 155 168 175 213 228 228 232 249 268 287 289 370 624 626 1169 1591 1599 3343 3454 3460", "poses_and_their_eV_above_it_on_the_structures_mesh": [["Mo to 4 Mo; Cl to 1 Mo (×4)", 0.0], ["Mo to 3 Mo and 1 N; Cl to 1 Mo (×4)", 0.62]], "structure_Å": "Mo1 0.00 0.00 1.84; Cl2 1.71 -1.72 2.24; Cl3 -1.71 -1.70 2.19; Cl4 1.72 1.69 2.20; Cl5 -1.71 1.73 2.23; N6 -0.04 0.01 4.11; H7 0.32 0.91 4.47; H8 0.55 -0.74 4.48; H9 -0.99 -0.12 4.45; Mo(s) 1.49 1.47 -0.25; Mo(s) -1.48 -1.47 -0.25; Mo(s) 1.46 -1.46 -0.20; Mo(s) -1.45 1.46 -0.20"}, "doubts": ["Some of these results are doubtful; see the notes after them."], "notes_on_the_results": {"doubts": ["It has a moment in r²SCAN+rVV10 that differs from rev-vdW-DF2's by over 2 μB, so that energy may include the slab's own magnetism."]}, "run_times": ["a search for a fragment's poses with the learned potential PET-MAD (117 atoms): 1,794 s on 16 vCPUs (Intel Xeon).", "relaxations with a learned potential, and not DFT (117 atoms): 23 s on one shared H100.", "rev-vdW-DF2 relaxation of a slab, 3 runs (108 to 117 atoms): 56 to 1,146 s each on 16 vCPUs (AMD EPYC, Intel Xeon).", "rev-vdW-DF2 single point on a slab, with a search for lower electronic states, 2 runs (108 atoms): 31 to 1,487 s each on 16 vCPUs (AMD EPYC, Intel Xeon).", "r²SCAN+rVV10 single point on a slab, with a search for lower electronic states (108 atoms): 227 s on 16 vCPUs (AMD EPYC).", "optB88-vdW single point on a slab, with a search for lower electronic states (108 atoms): 95 s on 16 vCPUs (Intel Xeon).", "RPBE single point on a slab, with a search for lower electronic states (108 atoms): 122 s on 16 vCPUs (Intel Xeon).", "rev-vdW-DF2 single point on a slab, with a search for lower electronic states (117 atoms): 508 s on 32 vCPUs (AMD EPYC).", "rev-vdW-DF2 force constants of an adsorbate by finite differences in the DFT code, 2 runs (117 atoms): 827 to 1,125 s each on 16 vCPUs (AMD EPYC).", "r²SCAN+rVV10 single point on a slab, with a search for lower electronic states (117 atoms): 896 s on 32 vCPUs (Intel Xeon).", "optB88-vdW single point on a slab, with a search for lower electronic states (117 atoms): 332 s on 32 vCPUs (Intel Xeon).", "RPBE single point on a slab, with a search for lower electronic states (117 atoms): 268 s on 32 vCPUs (AMD EPYC)."]}